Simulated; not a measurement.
{"formula": "NaCu4As2", "space_group": "R-3m", "property": "electric field gradients and quadrupole couplings", "method": {"name": "r²SCAN", "program": "dft", "known_error": "In our tests on 74 crystals, 83 quadrupole couplings of various elements lay typically 10% from the measured ones, and within 25% four times in five, though small ones can be far off."}, "notes": ["The gradients are for atoms at rest. Vzz is the tensor's principal value of largest size. A coupling is the size of eQVzz/h, for the isotope's tabulated quadrupole moment Q (Stone, IAEA, INDC(NDS)-0833, 2021). A site's number counts its element's sites in the structure's order."], "caution": "Some of these results are doubtful; see the notes after them.", "values": {"sites": {"Na": {"Vzz_1e21_V_per_m2": -0.21, "asymmetry": 0.0, "isotope": "23Na", "quadrupole_coupling_size_MHz": 0.526, "highest_NQR_line_MHz": 0.263}, "Cu1": {"Vzz_1e21_V_per_m2": -0.52, "asymmetry": 0.0, "Vzz_axis": "along c (towards a neighbouring As)", "isotope": "63Cu", "quadrupole_coupling_size_MHz": 2.76, "highest_NQR_line_MHz": 1.38}, "Cu2": {"Vzz_1e21_V_per_m2": 2.67, "asymmetry": 0.0, "Vzz_axis": "along c", "isotope": "63Cu", "quadrupole_coupling_size_MHz": 14.2, "highest_NQR_line_MHz": 7.09}, "As": {"Vzz_1e21_V_per_m2": -4.09, "asymmetry": 0.0, "isotope": "75As", "quadrupole_coupling_size_MHz": 30.8, "highest_NQR_line_MHz": 15.4}}}, "structure": {"cell": {"a": 4.063, "c": 23.777}, "sites": [["Na", "3a", 0, 0, 0], ["Cu", "6c", 0, 0, 0.1443], ["Cu", "6c", 0, 0, 0.4417], ["As", "6c", 0, 0, 0.2484]], "relaxed_in": "r²SCAN", "starting_structure": "a calculated one from the Open Quantum Materials Database"}, "ground_state": {"method": "r²SCAN", "program": "dft", "energy_above_hull_meV_per_atom": 2, "magnetic_order": "none"}, "notes_on_the_results": {"notes": ["At Cu1, a coarser mesh of k-points changes the gradient by 6%.", "By Löwdin's projections, Cu1's d orbitals hold 9.79 electrons, and dxy + dx²−y² − (dxz + dyz)/2 − dz² is +0.01, with z along the axis of Vzz; Cu2's d orbitals hold 9.75 electrons, and dxy + dx²−y² − (dxz + dyz)/2 − dz² is −0.09, with z along the axis of Vzz. These counts move charge from anions to cations, so they compare only between sites with like neighbours, and to about 0.03 electron. A positive imbalance makes Vzz more positive, but uneven p orbitals, which aren't counted, often outweigh it.", "At Na and As, a coarser mesh of k-points may change the gradient by up to a quarter, or by 0.04 × 10²¹ V/m² where it is small."]}, "run_times": {"this_property": ["r²SCAN single point with electric field gradients (7 atoms, 4,000 k-points): 16 s on 16 vCPUs (AMD EPYC).", "r²SCAN single point with electric field gradients (7 atoms, 2,048 k-points): 32 s on 4 vCPUs (AMD EPYC).", "r²SCAN single point (7 atoms, 864 k-points): 20 s on 4 vCPUs (AMD EPYC).", "Together these used 7.7 vCPU-minutes."]}}